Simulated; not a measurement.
{"formula": "FeRhSn4", "space_group": "I422", "property": "altermagnetism and spin splitting", "method": {"name": "r²SCAN", "program": "dft", "known_error": "Its classing of a given order agreed with a second analysis for all 137 antiferromagnets in our tests, so it is as sure as the calculated order and structure."}, "notes": ["The values leave out spin–orbit coupling.", "The remaining notes are on the crystal's structure and ground state.", "r²SCAN puts the magnetic metals Cr, Fe and Co too low in energy beside many of their compounds, so one that has been made can seem unstable, most of all where that element is among its competing phases. r²SCAN puts grey tin, the reference for Sn, about 0.1 eV per atom too far below white tin, the metal (against the real difference in Mehl et al., arXiv:2010.07168). So a metal's formation energy can be about 0.1 eV too high for each Sn atom, as our fit to measured intermetallics also finds, with a wide scatter. That changes its energy above the hull only where elemental Sn is a competing phase.", "r²SCAN can give a metal moments that are too large, or that the real one lacks, and can choose the wrong order."], "caution": "The crystal's structure or ground state is in some doubt; see the notes after the results.", "values": {"is_altermagnet": false, "largest_spin_moment_within_a_sphere_μB": 2.67}, "structure": {"cell": {"a": 6.582, "c": 5.457}, "sites": [["Fe", "2a", 0, 0, 0], ["Rh", "2b", 0, 0, 0.5], ["Sn", "8j", 0.1607, 0.6607, 0.25]], "relaxed_in": "r²SCAN", "starting_structure": "a calculated one from the Open Quantum Materials Database"}, "ground_state": {"method": "r²SCAN", "program": "dft", "energy_above_hull_meV_per_atom": 129, "magnetic_order": "antiferromagnetic", "kind_of_order_is_decided_in_this_method": false}, "notes_on_the_results": {"notes": ["In the calculated order, spins are opposed in half of the Fe–Fe pairs at 5.39 Å and in none at 5.46 Å. The real crystal's pattern can be another.", "It isn't an altermagnet, since a translation takes one spin's atoms to the other's, which makes the two spins' bands the same at every k-point. None of the orders that were searched is one.", "The remaining notes are on the crystal's structure and ground state.", "The magnetic order is undecided, since the lowest states are too close to rank with confidence."]}}